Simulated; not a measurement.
{"formula": "Cu4P3Se4", "space_group": "P-1", "property": "orbital make-up of the electronic states", "method": {"name": "r²SCAN, with Löwdin's projections of the states", "program": "our DFT code", "known_error": "In our tests on 61 crystals, our DFT code and VASP agreed within 0.05 eV on a centre and 1 point on a share nine times in ten, but another choice of orbitals often changes a share by 10 to 60% of itself, and typically moves a centre by 0.1 eV, or by 0.3 for an early metal's d and 0.7 for a metal's p."}, "notes": ["Our DFT code projects the states on free atoms' orbitals, made orthogonal by Löwdin's method, and our own script averages over energy, so counts and shares are approximate.", "A shell's centre is the mean energy of the middle 80% of its filled states, over all its element's atoms, and its marks are the means around their 10% and 90% points. Its count includes its share of the bonds, so a formally empty shell has one too.", "Energies are from the valence-band top, and states are counted down to −12 eV, or −17 for P 3p and Se 4p. A shell may have gaps between its marks, so its centre is a mean and needn't be a level. Weight in a distant band can pull a mark far out, and the centre too.", "The shares of the highest filled and the lowest empty state are means over any states that are degenerate with them. Those within 0.3 eV can differ, since a flatter band nearby can outweigh that state.", "The rest of the states lies in shells that aren't named, such as most elements' outer s, or in no orbital, as between the atoms. At the lowest empty state it is so large that the named shells are a poor description. Most metals' empty p shells aren't projected on, so their neighbours' counts and shares take in part of that weight.", "These states are calculated without spin–orbit coupling, which would split Se 4p.", "The remaining notes are on the crystal's structure and ground state.", "r²SCAN puts Cu's and Ag's filled d levels too high, so such a compound's gap is typically 0.6 to 1.1 eV too narrow, and can close."], "values": {"filled_shells": {"Cu 3d": {"electrons_per_atom": 9.8, "centre_eV": -2.39, "lower_mark_eV": -3.9, "upper_mark_eV": -1.2}, "P 3p": {"electrons_per_atom": 3.3, "centre_eV": null, "lower_mark_eV": null, "upper_mark_eV": -1.7}, "Se 4p": {"electrons_per_atom": 4.6, "centre_eV": -3.69, "lower_mark_eV": -6.6, "upper_mark_eV": -0.9}}, "shares_within_0.3_eV_of_the_valence_band_top_percent": {"Se 4p": 44, "Cu 3d": 36, "P 3p": 12, "the rest": 9}, "shares_within_0.3_eV_of_the_conduction_band_bottom_percent": {"P 3p": 33, "Se 4p": 25, "Cu 3d": 7, "the rest": 35}, "shares_of_the_highest_filled_state_percent": {"Se 4p": 46, "Cu 3d": 31, "P 3p": 12, "the rest": 11}, "shares_of_the_lowest_empty_state_percent": {"P 3p": 32, "Se 4p": 21, "Cu 3d": 7, "the rest": 40}}, "structure": {"cell": {"a": 6.439, "b": 7.077, "c": 10.609, "alpha": 73.28, "beta": 75.19, "gamma": 77.37}, "sites": [["Cu", "2i", 0.1144, 0.0857, 0.0931], ["Cu", "2i", 0.1472, 0.5102, 0.2572], ["Cu", "2i", 0.295, 0.7882, 0.6907], ["Cu", "2i", 0.3739, 0.1213, 0.2552], ["P", "2i", 0.096, 0.0255, 0.5678], ["P", "2i", 0.1527, 0.3932, 0.9779], ["P", "2i", 0.3328, 0.5604, 0.0466], ["Se", "2i", 0.1943, 0.8424, 0.2917], ["Se", "2i", 0.2315, 0.4522, 0.7527], ["Se", "2i", 0.2904, 0.275, 0.4373], ["Se", "2i", 0.2925, 0.878, 0.9089]], "relaxed_in": "r²SCAN", "starting_structure": "a calculated one from the Materials Cloud three-dimensional crystals database, as copied in the data set Massive Atomic Diversity"}, "ground_state": {"method": "r²SCAN", "program": "our DFT code", "energy_above_hull_meV_per_atom": 7, "magnetic_order": "none"}, "notes_on_the_results": {"notes": ["Part of P 3p lies far down, among the s bands, which pull its lower mark down to −11.6 eV, and can pull its centre too, which comes out at −5.39 eV, so neither is given as a value."]}, "run_times": {"this_property": ["Our DFT code, r²SCAN single point with density of states (22 atoms, 48 k-points, 486-point k-mesh for the density of states): 1.8 min on 16 vCPUs (AMD EPYC)."]}}